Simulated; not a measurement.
{"material": "amorphous SiO₂/largely crystalline HfO₂ with an oxide layer of 50% Ga and 50% Lu", "family": "dipole layers between amorphous silica and largely crystalline hafnia", "design": {"dopant": "Ga", "codopant": "Lu", "share": 50}, "added_cations_1e14_per_cm2": {"Ga": 3.63, "Lu": 3.63}, "method": "Learned potentials made this structure. NEP89 quenched the two films, and PET-MAD relaxed them, and then, with every mass set to 25 u, melted the middle of the stack at 5000 K, held it at 3200 K for 4.5 ps, cooled it to 1400 K in 9 ps and then to 100 K, and relaxed it. r²SCAN at 500 eV (PAW, Γ point, dipole correction) then relaxed it for up to 12 steps, towards 0.12 eV/Å. Atoms tagged 0 stayed where the potentials put them, and those tagged 2 moved as one body. The undoped stacks' and crystalline oxides' values were calculated beforehand in the DFT code, with the same PAW files. A threshold shift is the vacuum step of a blank, which is the same stack with a layer of HfO₂, less this stack's.", "check_against_measurements": "This method missed its check: for six elements, differences between mean shifts were 0.32 V off, where 0.25 was allowed and predicting no change gives 0.44. That supports a large change's direction, and not its size. The other quantities are unchecked. No measured shift was compared for Ga. No measured shift was compared for Lu.", "limits": "There is no silicon channel, gate metal or fixed charge, and the layer was put at the interface by hand. The potentials have no explicit long-range electrostatics. PET-MAD's energies favour large dipoles more than r²SCAN's do, so it probably exaggerates differences between layers. The slab's free faces can set its gap. The melt's height is fixed by an assumed volume for each oxide, which the added thickness mostly repeats.", "note": "This is one small glass. Its step scatters from glass to glass by 0.6 to 1.2 V, depending on the layer, so only the mean of many is a prediction. A state's shares are as the DFT code divides it among the atoms, and another division would give other shares.", "zero_of_the_shifts": "The blank only adds HfO₂ to HfO₂, which should shift nothing, yet its vacuum step lies 0.26 ± 0.05 V from that of the stack with no layer, for an unknown cause. So the zero of these shifts is unsure by about that much, and those from the blank were mostly more negative than the measured ones.", "threshold_shift_of_all_cells_V": {"mean": 0.022, "standard_error": 0.071, "cells": 127, "mean_from_the_stack_with_no_layer": 0.288}, "r2SCAN": {"vacuum_step_hafnia_less_silica_eV": -2.994, "slab_gap_eV": 3.109, "highest_filled_state_shares": {"O": 0.94, "Si": 0.03, "Hf": 0.0, "Lu": 0.01, "Ga": 0.01}, "lowest_empty_state_shares": {"O": 0.4, "Si": 0.0, "Hf": 0.6, "Lu": 0.0, "Ga": 0.0}, "threshold_shift_V": 1.629, "largest_force_left_eV_per_angstrom": 2.0, "dopants": {"Ga": {"effective_coordination_number": 4.11, "oxygen_bond_angstrom": 1.863, "share_of_its_oxygens_on_Si": 0.59, "share_of_its_oxygens_on_Hf": 0.35}, "Lu": {"effective_coordination_number": 4.75, "oxygen_bond_angstrom": 2.164, "share_of_its_oxygens_on_Si": 0.55, "share_of_its_oxygens_on_Hf": 0.5}}, "Si_O_Si_bridges": 39, "oxygens_on_one_Si": 18, "O_O_bonds": 0}, "structure_from_the_learned_potentials": {"cell_angstrom": [10.5, 10.5, 29.0], "elements": "O O O O O Si Si O Si Si Si Si O O O O O O Si O O O Si O Si Si O Si Si O O O O O O Si O O O O Si O O O O Si Si Si O O O Si Si Si O O O O O O O Si O O O Si O O Si Si O O Hf O O O Hf Hf O O O O Hf O O Hf O O Hf O Hf O O O Hf O O O O O Hf Hf O O O O O O O Hf O O O O O O O Hf Hf Hf Hf O O O O O Hf O O Hf Hf O O Hf Hf O O Hf Hf O Hf Hf O O O O Lu Lu O Lu O Ga O O O Ga O O O Ga O Ga O Lu", "tags": "00011101110100101100001110110011101000110001010010101100001001111000111112211211212111211122221112222112222221121112112221112222221211211211122111111111111111111111", "positions_angstrom": [[0.65, 7.372, 8.625], [7.923, 1.244, 8.854], [8.606, 9.774, 5.841], [0.539, 0.123, 13.882], [3.996, 4.398, 13.583], [7.488, 9.996, 14.198], [7.054, 9.508, 6.284], [0.165, 6.035, 13.688], [8.315, 2.779, 9.176], [6.402, 3.49, 11.572], [3.577, 5.791, 7.216], [6.591, 7.335, 13.714], [9.646, 9.429, 8.149], [1.666, 3.479, 5.289], [9.129, 8.098, 10.329], [0.365, 2.667, 7.387], [1.527, 4.161, 14.895], [6.364, 8.943, 13.705], [6.63, 6.561, 7.019], [2.725, 1.775, 6.911], [2.504, 6.864, 6.617], [7.392, 6.573, 8.464], [0.298, 10.314, 15.446], [0.243, 0.544, 11.418], [0.104, 4.496, 14.076], [6.426, 0.661, 8.591], [5.336, 0.738, 9.813], [10.222, 10.057, 12.645], [10.016, 9.482, 6.581], [9.395, 3.806, 5.516], [5.804, 5.016, 11.49], [10.389, 3.452, 12.906], [1.516, 4.016, 10.452], [0.58, 0.2, 6.398], [7.141, 3.384, 10.174], [1.262, 1.297, 7.4], [8.175, 3.65, 7.829], [7.003, 2.709, 5.59], [9.657, 2.824, 9.974], [3.849, 3.188, 9.775], [0.353, 3.848, 6.24], [1.536, 0.612, 8.829], [5.041, 6.431, 7.308], [2.926, 0.851, 10.928], [3.737, 4.37, 6.47], [3.129, 3.992, 14.984], [5.783, 1.675, 5.899], [3.136, 2.977, 5.905], [8.619, 10.158, 13.069], [4.432, 2.27, 5.172], [10.346, 8.85, 15.954], [7.929, 3.869, 6.243], [2.906, 4.565, 10.011], [1.473, 0.208, 10.389], [6.676, 9.743, 7.857], [6.801, 7.912, 6.114], [5.627, 1.62, 7.534], [6.175, 0.134, 5.458], [0.066, 8.51, 12.539], [0.434, 5.36, 6.857], [0.163, 8.031, 6.164], [10.34, 8.544, 9.369], [1.161, 9.137, 10.168], [9.487, 5.575, 11.114], [5.133, 6.731, 13.24], [0.928, 6.899, 7.07], [2.892, 5.455, 8.648], [7.207, 5.324, 6.132], [4.212, 1.746, 10.456], [4.513, 5.476, 12.42], [7.037, 3.376, 13.012], [9.709, 0.98, 15.869], [8.628, 5.85, 19.59], [1.685, 0.21, 21.815], [10.429, 8.315, 23.825], [6.072, 1.192, 17.549], [8.44, 9.926, 19.704], [3.432, 1.627, 22.298], [8.365, 8.32, 18.297], [7.746, 9.646, 15.801], [6.934, 0.257, 23.77], [1.204, 2.844, 17.444], [10.43, 6.875, 22.302], [2.736, 4.263, 19.423], [3.798, 6.628, 20.071], [7.839, 1.379, 16.479], [5.181, 7.99, 22.011], [3.611, 1.807, 17.891], [1.817, 6.034, 19.5], [1.881, 7.993, 18.843], [5.182, 9.463, 23.4], [8.692, 5.462, 21.816], [3.431, 0.258, 23.771], [8.678, 7.988, 22.014], [1.815, 9.734, 19.833], [6.741, 6.707, 20.108], [6.876, 0.947, 14.532], [6.928, 8.316, 23.828], [5.181, 2.741, 22.008], [6.933, 5.506, 23.77], [5.182, 4.213, 23.399], [1.776, 2.503, 19.45], [8.657, 0.789, 18.339], [10.434, 5.506, 23.775], [3.432, 5.508, 23.773], [3.432, 8.318, 23.826], [8.692, 0.21, 21.816], [1.684, 5.46, 21.816], [10.434, 0.256, 23.773], [10.41, 4.314, 17.166], [8.847, 5.895, 17.573], [8.682, 2.739, 22.013], [3.306, 1.508, 20.308], [8.5, 3.157, 17.424], [3.752, 4.665, 16.29], [1.681, 7.988, 22.015], [10.415, 1.863, 20.238], [4.898, 3.198, 17.171], [3.43, 6.878, 22.3], [6.929, 6.877, 22.302], [1.682, 9.463, 23.401], [6.437, 9.591, 19.707], [7.088, 1.484, 20.235], [1.483, 0.599, 18.561], [5.186, 0.214, 21.815], [10.433, 3.066, 23.822], [8.682, 9.462, 23.4], [6.93, 3.067, 23.824], [1.684, 2.738, 22.011], [1.684, 4.212, 23.4], [8.662, 2.606, 19.431], [3.434, 3.066, 23.825], [10.046, 4.216, 19.248], [5.466, 4.835, 19.76], [6.931, 1.629, 22.3], [10.402, 6.657, 20.163], [1.022, 5.896, 17.634], [8.685, 4.212, 23.4], [5.154, 8.117, 19.35], [7.435, 4.22, 19.902], [5.168, 0.889, 19.384], [10.433, 1.625, 22.299], [5.183, 5.463, 21.814], [5.883, 5.002, 17.796], [5.133, 2.344, 11.747], [5.561, 7.977, 17.49], [5.473, 2.328, 13.973], [7.46, 4.957, 16.199], [3.647, 2.434, 15.21], [10.462, 7.917, 17.747], [10.325, 9.305, 19.762], [9.768, 6.936, 12.41], [3.41, 5.571, 11.26], [6.396, 3.142, 15.771], [1.839, 10.448, 15.944], [2.211, 1.339, 16.878], [5.189, 3.006, 19.244], [7.034, 6.896, 15.261], [7.765, 6.97, 12.663], [10.38, 3.951, 11.162], [9.505, 4.372, 15.32], [7.199, 8.211, 16.795], [3.892, 9.657, 19.446], [7.771, 6.514, 10.416]]}, "structure_after_r2SCAN": {"cell_angstrom": [10.5, 10.5, 29.0], "elements": "O O O O O Si Si O Si Si Si Si O O O O O O Si O O O Si O Si Si O Si Si O O O O O O Si O O O O Si O O O O Si Si Si O O O Si Si Si O O O O O O O Si O O O Si O O Si Si O O Hf O O O Hf Hf O O O O Hf O O Hf O O Hf O Hf O O O Hf O O O O O Hf Hf O O O O O O O Hf O O O O O O O Hf Hf Hf Hf O O O O O Hf O O Hf Hf O O Hf Hf O O Hf Hf O Hf Hf O O O O Lu Lu O Lu O Ga O O O Ga O O O Ga O Ga O Lu", "tags": "00011101110100101100001110110011101000110001010010101100001001111000111112211211212111211122221112222112222221121112112221112222221211211211122111111111111111111111", "positions_angstrom": [[0.65, 7.372, 8.625], [7.923, 1.244, 8.854], [8.606, 9.774, 5.841], [0.876, 0.416, 13.832], [4.3, 4.754, 13.6], [7.782, 10.246, 14.411], [7.054, 9.508, 6.284], [0.609, 6.364, 13.16], [8.347, 2.783, 9.182], [6.478, 3.476, 11.595], [3.577, 5.791, 7.216], [6.802, 7.62, 13.578], [9.646, 9.429, 8.149], [1.666, 3.479, 5.289], [9.261, 8.008, 10.368], [0.365, 2.667, 7.387], [1.88, 4.899, 14.978], [6.699, 9.249, 13.727], [6.63, 6.561, 7.019], [2.725, 1.775, 6.911], [2.504, 6.864, 6.617], [7.392, 6.573, 8.464], [0.749, 10.81, 15.42], [0.324, 0.733, 11.414], [0.5, 4.997, 13.951], [6.426, 0.661, 8.591], [5.399, 0.79, 9.863], [10.322, 10.403, 12.745], [10.016, 9.482, 6.581], [9.395, 3.806, 5.516], [6.023, 5.069, 11.555], [10.726, 3.713, 13.067], [1.653, 4.05, 10.58], [0.58, 0.2, 6.398], [7.143, 3.392, 10.157], [1.262, 1.297, 7.4], [8.175, 3.65, 7.829], [7.003, 2.709, 5.59], [9.671, 2.882, 10.029], [3.963, 3.243, 9.822], [0.353, 3.848, 6.24], [1.536, 0.612, 8.829], [5.041, 6.431, 7.308], [2.979, 0.891, 10.913], [3.737, 4.37, 6.47], [3.476, 4.487, 15.004], [5.783, 1.675, 5.899], [3.136, 2.977, 5.905], [8.815, 10.798, 13.292], [4.432, 2.27, 5.172], [10.93, 9.371, 16.075], [7.929, 3.869, 6.243], [3.002, 4.612, 10.032], [1.512, 0.273, 10.396], [6.676, 9.743, 7.857], [6.801, 7.912, 6.114], [5.627, 1.62, 7.534], [6.175, 0.134, 5.458], [-0.121, 8.842, 12.741], [0.434, 5.36, 6.857], [0.163, 8.031, 6.164], [10.377, 8.565, 9.357], [1.134, 9.197, 10.231], [9.539, 5.534, 11.128], [5.316, 7.114, 12.981], [0.928, 6.899, 7.07], [2.892, 5.455, 8.648], [7.207, 5.324, 6.132], [4.281, 1.796, 10.516], [4.729, 5.732, 12.339], [7.23, 3.291, 12.972], [10.1, 1.432, 15.828], [9.36, 6.662, 19.592], [2.445, 0.933, 21.903], [11.189, 9.038, 23.913], [6.598, 1.834, 17.749], [9.252, 10.593, 19.876], [4.192, 2.349, 22.387], [9.263, 8.812, 18.645], [8.313, 9.727, 15.872], [7.694, 0.98, 23.858], [1.577, 3.523, 17.416], [11.19, 7.598, 22.39], [3.259, 4.967, 19.37], [4.561, 7.285, 20.167], [8.342, 1.858, 16.576], [5.941, 8.712, 22.1], [3.973, 2.642, 17.893], [2.544, 6.79, 19.567], [2.733, 8.736, 18.963], [5.942, 10.186, 23.488], [9.453, 6.184, 21.904], [4.192, 0.98, 23.86], [9.438, 8.71, 22.102], [2.686, 10.539, 19.921], [7.485, 7.398, 20.243], [7.036, 1.096, 14.991], [7.688, 9.038, 23.916], [5.941, 3.464, 22.096], [7.693, 6.229, 23.859], [5.942, 4.935, 23.487], [2.473, 3.149, 19.341], [9.287, 1.362, 18.396], [11.194, 6.229, 23.863], [4.192, 6.23, 23.861], [4.192, 9.04, 23.914], [9.453, 0.932, 21.904], [2.444, 6.182, 21.904], [11.194, 0.978, 23.861], [10.99, 5.14, 17.035], [9.062, 6.688, 17.411], [9.442, 3.461, 22.101], [3.95, 2.094, 20.362], [8.999, 3.729, 17.349], [4.221, 5.095, 16.278], [2.441, 8.711, 22.103], [11.118, 2.688, 20.255], [5.451, 3.835, 17.337], [4.19, 7.6, 22.389], [7.689, 7.6, 22.39], [2.442, 10.185, 23.489], [7.261, 10.228, 19.898], [7.848, 2.223, 20.332], [2.144, 1.187, 18.528], [5.946, 0.937, 21.903], [11.194, 3.788, 23.911], [9.442, 10.184, 23.489], [7.69, 3.79, 23.912], [2.444, 3.461, 22.099], [2.444, 4.934, 23.488], [9.337, 3.333, 19.358], [4.194, 3.789, 23.913], [10.51, 5.033, 19.039], [6.22, 5.488, 19.836], [7.691, 2.351, 22.388], [11.172, 7.339, 20.266], [1.509, 6.732, 17.719], [9.445, 4.934, 23.488], [5.976, 8.756, 19.454], [8.135, 4.946, 19.916], [5.946, 1.537, 19.604], [11.193, 2.348, 22.387], [5.943, 6.185, 21.902], [6.388, 5.565, 17.861], [5.175, 2.396, 11.851], [6.521, 8.419, 17.697], [5.709, 2.462, 14.148], [7.905, 5.364, 16.027], [3.722, 2.853, 15.166], [11.338, 8.832, 17.95], [11.163, 10.064, 19.982], [9.885, 7.243, 12.104], [3.624, 5.672, 11.178], [6.74, 3.562, 15.77], [2.253, 11.116, 15.929], [2.694, 2.123, 16.679], [5.752, 3.653, 19.428], [7.213, 7.056, 15.045], [7.91, 7.183, 12.498], [10.49, 3.974, 11.237], [9.946, 5.145, 15.244], [8.183, 8.246, 16.954], [4.731, 10.332, 19.497], [7.775, 6.321, 10.417]]}, "run_times": ["melt and quench of 2 cells with the learned potential PET-MAD, 64 runs (164 atoms): 2,019 to 6,539 s each on 4 vCPUs (AMD EPYC, Intel Xeon).", "r²SCAN relaxation, 128 runs (164 atoms): 152 to 1,283 s each on 16 vCPUs (AMD EPYC, Intel Xeon).", "HSE06 single point, 3 runs (164 atoms): 629 to 732 s each on 16 vCPUs (AMD EPYC)."]}